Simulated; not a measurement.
{"formula": "ScNiPdAu", "space_group": "I-4m2", "property": "orbital make-up of the electronic states", "method": {"name": "r²SCAN, with Löwdin's projections of the states", "program": "our DFT code", "known_error": "In our tests on 61 crystals, our DFT code and VASP agreed within 0.05 eV on a centre and 1 point on a share nine times in ten, but another choice of orbitals often changes a share by 10 to 60% of itself, and typically moves a centre by 0.1 eV, or by 0.3 for an early metal's d and 0.7 for a metal's p."}, "notes": ["Our DFT code projects the states on free atoms' orbitals, made orthogonal by Löwdin's method, and our own script averages over energy, so counts and shares are approximate.", "A shell's centre is the mean energy of the middle 80% of its filled states, over all its element's atoms, and its marks are the means around their 10% and 90% points. Its count includes its share of the bonds, so a formally empty shell has one too.", "Energies are from the Fermi level, and states are counted down to −12 eV, or −17 for Sc 3d. A shell may have gaps between its marks, so its centre is a mean and needn't be a level. Weight in a distant band can pull a mark far out, and the centre too.", "Densities of states are of both spins, and are converged to about 5%, except beside narrow peaks and in dips. Those at the Fermi level are averaged over about 0.1 eV, so beside a steep edge they take in its tail.", "The rest of the states lies in shells that aren't named, such as most elements' outer s, or in no orbital, as between the atoms. Most metals' empty p shells aren't projected on, so their neighbours' counts and shares take in part of that weight.", "The d shell of Sc is wide enough to take in part of the neighbours' states, so its weight in the filled states and at the Fermi level can be too high.", "These states are calculated without spin–orbit coupling, which would split Au 5d."], "values": {"filled_shells": {"Sc 3d": {"electrons_per_atom": 1.9, "centre_eV": -2.54, "lower_mark_eV": -5.7, "upper_mark_eV": -0.4}, "Ni 3d": {"electrons_per_atom": 9.0, "centre_eV": -1.15, "lower_mark_eV": -2.6, "upper_mark_eV": -0.6}, "Pd 4d": {"electrons_per_atom": 9.3, "centre_eV": -3.06, "lower_mark_eV": -5.3, "upper_mark_eV": -1.5}, "Au 5d": {"electrons_per_atom": 9.6, "centre_eV": -5.03, "lower_mark_eV": -5.8, "upper_mark_eV": -2.5}}, "states_at_the_fermi_level_per_eV_per_atom": 0.37, "mean_states_per_eV_per_atom_in_ranges_from_the_fermi_level": {"−1.5 to 0 eV": 1.63, "−0.3 to 0 eV": 0.47, "0 to 0.3 eV": 0.32, "0 to 1.5 eV": 0.44}, "shares_at_the_fermi_level_percent": {"Sc 3d": 30, "Ni 3d": 26, "Pd 4d": 8, "Au 5d": 3, "the rest": 34}, "states_at_the_fermi_level_per_eV_per_atom_of_its_element": {"Sc 3d": 0.44, "Ni 3d": 0.38, "Pd 4d": 0.11, "Au 5d": 0.05}}, "structure": {"cell": {"a": 4.008, "c": 7.672}, "sites": [["Sc", "2a", 0, 0, 0], ["Ni", "2c", 0, 0.5, 0.25], ["Pd", "2d", 0, 0.5, 0.75], ["Au", "2b", 0, 0, 0.5]], "relaxed_in": "r²SCAN", "starting_structure": "a calculated one from the Alexandria database"}, "ground_state": {"method": "r²SCAN", "program": "our DFT code", "energy_above_hull_meV_per_atom": 110, "magnetic_order": "none"}, "notes_on_the_results": {"notes": ["Within 1.5 eV of the Fermi level the density of states, per eV and atom and averaged over about 0.1 eV, is highest (2.84) at −1.00 eV. It stays above half of that from −1.53 to −0.53 eV, which reaches beyond those 1.5 eV. Within 1.5 eV of the Fermi level it is lowest (0.32) at +0.20 eV."]}, "run_times": {"this_property": ["Our DFT code, r²SCAN single point with density of states (4 atoms, 10×10×10 k-mesh, 19×19×19 k-mesh for the density of states): 82 s on 4 vCPUs (Intel Xeon)."]}}